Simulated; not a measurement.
{"formula": "Na2Pb2(CO3)3", "space_group": "Amm2", "property": "refractive index and optical absorption", "method": {"name": "r²SCAN with spin–orbit coupling, by independent particles, with the shift that would give HSE06's gap without the coupling, and without excitons, local fields or phonons", "program": "dft", "known_error": "In our tests it missed 15 measured gaps of compounds of Tl, Pb or Bi by 0.4 eV on average, mostly too low, and eight refractive indices were 4% too high."}, "notes": ["Each transition is smeared by 0.1 eV, which limits how well an onset is placed.", "Local fields, which are strong in a molecule or a molecular ion, would lower the index most along its bonds, and can halve the birefringence, though they hardly changed a carbonate's.", "The remaining notes are on the crystal's structure and ground state.", "The gap in r²SCAN is typically 20 to 30% too narrow, by our tests.", "With spin–orbit coupling a gap in r²SCAN is usually too narrow, so it needn't be nearer the real one than the gap without."], "values": {"refractive_index_at_long_wavelengths": 1.79, "electronic_permittivity": 3.2, "refractive_index_at_589_nm": 1.83, "refractive_index_at_589_nm_by_polarisation": {"along a": 1.88, "along b": 1.85, "along c": 1.76}, "birefringence_at_long_wavelengths": 0.1, "birefringence_at_589_nm": 0.117, "abbe_number": 28, "onset_of_direct_absorption_at_1_per_μm_eV": 4.78, "onset_above_band_gap_eV": 0.3, "onset_of_direct_absorption_at_10_per_μm_eV": 5.03, "direct_absorption_at_589_nm_per_μm": 0, "efficiency_of_an_ideal_solar_cell_0.5_μm_thick_by_direct_absorption_percent": 0.0}, "structure": {"cell": {"a": 5.142, "b": 11.768, "c": 7.443}, "sites": [["Na", "2a", 0, 0, 0], ["Na", "2b", 0.5, 0, 0.3006], ["Pb", "4d", 0, 0.216, 0.4147], ["C", "2a", 0, 0, 0.6163], ["C", "4e", 0.5, 0.1917, 0.0697], ["O", "2a", 0, 0, 0.4401], ["O", "4d", 0, 0.0949, 0.6997], ["O", "4e", 0.5, 0.2123, 0.487], ["O", "8f", 0.283, 0.143, 0.1106]], "relaxed_in": "r²SCAN", "starting_structure": "a guess, made by putting other elements into another crystal's structure, and relaxing or resizing it with learned potentials"}, "ground_state": {"method": "r²SCAN", "program": "dft", "energy_above_hull_meV_per_atom": 1, "magnetic_order": "none"}, "notes_on_the_results": {"notes": ["Every transition is moved up by 0.82 eV, which without the coupling would make the least direct gap 5.38 eV, as in HSE06. The coupling narrows r²SCAN's least direct gap by 0.59 eV, to 3.96 eV, which the shift makes 4.78 eV. It narrows r²SCAN's band gap by 0.38 eV, and the same change turns the 4.86 eV in HSE06 into 4.48 eV.", "Some polarisation reaches 1 per μm at 4.78 eV, and at 4.90 eV all of them do, a spread of 0.12 eV. By axis, it is first reached at 4.78 eV along a, 4.78 eV along b and 4.90 eV along c.", "Up to 12 eV, the mean ε₂, smoothed by 0.1 eV, has peaks of 3.2 at 6.0 eV, 3.7 at 7.3 eV and 4.0 at 9.0 eV.", "Without the coupling, by the same functional and shift, absorption would reach 1 per μm at 5.38 eV, which is 0.52 eV above its band gap of 4.86 eV; the spread between polarisations would be 0.66 eV; the index at 589 nm would be 1.80; the Abbe number would be 33.4; a film's efficiency would be 0.0%."]}, "run_times": {"this_property": ["r²SCAN single point (16 atoms, 54 k-points): 12 s on 4 vCPUs (AMD EPYC).", "HSE06 single point with band energies (16 atoms, 36 k-points, bands at 6 k-points): 20 s on 16 vCPUs (AMD EPYC).", "r²SCAN+SOC single point with band energies (16 atoms, 54 k-points, with a search for the band edges over many further k-points): 11 s on 16 vCPUs (AMD EPYC).", "r²SCAN+SOC single point with independent-particle optics (16 atoms, 75 k-points, 4,800-point k-mesh for the optics, 210 bands): 21 min on 16 vCPUs (AMD EPYC).", "r²SCAN single point with independent-particle optics (16 atoms, 75 k-points, 4,800-point k-mesh for the optics, 105 bands): 2.1 min on 16 vCPUs (AMD EPYC).", "r²SCAN single point with independent-particle optics (16 atoms, 72 k-points, 36-point k-mesh for the optics, 105 bands, k·p interpolation between the k-points): 56 s on 4 vCPUs (AMD EPYC).", "Together these used 6.3 vCPU-hours."]}}